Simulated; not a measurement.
{"formula": "La2Bi4O9", "space_group": "C2", "property": "relaxed structure and formation energy", "method": {"name": "r²SCAN", "program": "dft", "known_error": "On oxides and halides in our tests, it missed measured formation enthalpies by 0.07 eV per atom and volumes by 1% on average. Its competing phases and elements may have used one too. Put on one zero, their energies agreed within 0.13 meV per atom in nine of ten, but about one magnetic run in fifty ended in another state."}, "notes": ["A learned potential took the relaxation's first steps, and DFT finished it. No distortion of lower symmetry was looked for, except any that an order of spins or orbitals brings, so the crystal may be unstable against one.", "The values with spin–orbit coupling rest on a further run, with no atom moved. All the others leave it out. In our tests on four compounds of Pb, formation energies lay 0.12 eV per atom below measured enthalpies on average without the coupling, and 0.03 below with it.", "The hull is built from a list of measured and predicted phases of these elements, in the same method. Most of those were relaxed by a learned potential and then loosely by DFT, which in a few left the potential's cell as it was.", "Without spin–orbit coupling, which lowers free atoms of Tl, Pb, Bi and Po, the cohesive energy is too high.", "A label such as Bi1 counts that element's sites, in the structure's order.", "The formation energy is relative to double hcp La, rhombohedral Bi and O₂ molecules.", "The gap in r²SCAN is typically 20 to 30% too narrow, by our tests."], "structure": {"cell": {"a": 18.259, "b": 4.041, "c": 6.92, "beta": 97.52}, "sites": [["La", "4c", 0.2437, 0, 0.751], ["Bi", "4c", 0.0774, 0.5328, 0.8745], ["Bi", "4c", 0.0857, 0.997, 0.347], ["O", "2a", 0, 0.9271, 0], ["O", "4c", 0.1024, 0.9452, 0.6813], ["O", "4c", 0.1066, 0.5106, 0.2102], ["O", "4c", 0.1959, 0.4992, 0.9106], ["O", "4c", 0.2016, 0.0071, 0.3874]], "relaxed_in": "r²SCAN", "before_relaxation": {"source": "a calculated one from the Alexandria database", "space_group": "C2", "cell": {"a": 18.403, "b": 4.054, "c": 6.98, "beta": 97.91}, "sites": [["La", "4c", 0.2434, 0, 0.75], ["Bi", "4c", 0.0776, 0.5293, 0.8725], ["Bi", "4c", 0.0854, 0.9969, 0.3431], ["O", "2a", 0, 0.9355, 0], ["O", "4c", 0.1001, 0.9629, 0.6811], ["O", "4c", 0.1068, 0.5031, 0.2078], ["O", "4c", 0.1968, 0.5026, 0.9092], ["O", "4c", 0.203, 0.0035, 0.3883]]}}, "values": {"formation_energy_eV_per_atom": -2.086, "energy_above_hull_meV_per_atom": 58, "cohesive_energy_eV_per_atom": 4.92, "band_gap_eV": 1.98, "gap_is_direct": false, "least_direct_gap_eV": 2.08, "density_g_per_cm3": 8.25, "volume_Å3_per_atom": 16.87, "magnetic_order": "none", "formation_energy_with_spin_orbit_eV_per_atom": -1.974, "band_gap_with_spin_orbit_eV": 1.91, "least_direct_gap_with_spin_orbit_eV": 2.0, "dimensions_of_bonding": 3, "is_polar": true, "nearest_neighbours_Å": {"Bi–O": 2.1, "La–O": 2.45}, "neighbours": {"La": "8 O at 2.45 to 2.71 Å [LaO₈ cube]", "Bi1": "6 O (4 at 2.15 to 2.37 and 2 at 2.79 to 3.01 Å) [1 more O at 3.34 Å]", "Bi2": "5 O (4 at 2.10 to 2.33 and 1 at 2.70 Å)", "O1": "6 Bi (2 at 2.37, 2 at 2.70 and 2 at 3.01 Å, the nearest two 95° apart)", "O2": "3 Bi (1 at 2.22, 1 at 2.30 and 1 at 2.79 Å) and 1 La at 2.57 Å", "O3": "3 Bi (1 at 2.24, 1 at 2.32 and 1 at 2.33 Å) and 1 La at 2.71 Å", "O4 and O5": "1 Bi at 2.10 to 2.15 Å and 3 La at 2.45 to 2.53 Å"}, "shortest_distances_of_other_pairs_Å": {"Bi–Bi": 3.5, "La–Bi": 3.75, "La–La": 3.97}, "lowest_mixture_of_other_formulas": [{"formula": "La3Bi5O12", "space_group": "I-43m", "share_of_atoms": 0.889, "formation_energy_eV_per_atom": -2.251, "structure_is_by_analogy": true}, {"formula": "Bi2O3", "space_group": "P2_1/c", "share_of_atoms": 0.111, "formation_energy_eV_per_atom": -1.284, "structure_is_from": "the Materials Project"}], "energy_above_that_mixture_meV_per_atom": 58}, "notes_on_the_results": {"notes": ["Through its 8 O, La shares edges with 6 La and 6 Bi. Through its 6 O, Bi1 shares edges with 3 La and 5 Bi, and corners with 6 Bi (Bi–O–Bi 84 to 168°). Through its 5 O, Bi2 shares edges with 3 La and 2 Bi, and corners with 7 Bi (Bi–O–Bi 84 to 168°).", "No other structure of this formula was found to lie lower.", "No moments survive from a start with parallel spins.", "The band gap is indirect, from the zone-boundary point k = (0.5, 0.5, 0) to the zone-boundary point k = (0.5, 0.5, −0.5). The least direct gap lies at the zone-boundary point k = (0.5, 0.5, −0.5). Here k is in the reciprocal axes of the conventional cell."]}, "run_times": {"relaxation_and_ground_state": ["The learned potential PET-MAD, first guess at the structure, which DFT may not use (15 atoms): 10 s on 4 vCPUs (Intel Xeon).", "r²SCAN single point, 2 runs (15 atoms): 12 s (30 k-points) and 16 s (36 k-points, spin-polarised) on 4 vCPUs.", "r²SCAN single point (15 atoms, 162 k-points): 33 s on 16 vCPUs (AMD EPYC 7R43).", "r²SCAN relaxation (15 atoms, 36 k-points, 7 steps): 22 s on 4 vCPUs (AMD EPYC 9R45).", "r²SCAN single point with band energies, 2 runs (15 atoms, 36 k-points): 24 s (bands at 40 k-points) and 48 s (bands at 87 k-points) on 4 vCPUs (Intel Xeon 6975P-C).", "r²SCAN+SOC single point with band energies (15 atoms, 30 k-points, bands at 11 k-points): 61 s on 4 vCPUs (Intel Xeon 6975P-C).", "Together these used 22 vCPU-minutes."]}}